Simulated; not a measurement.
{"formula": "BaMgH4", "space_group": "Cmcm", "property": "band gap", "method": {"name": "HSE06, without phonons or spin–orbit coupling, but for the values that name the coupling", "program": "dft", "known_error": "In our tests on 150 semiconductors to which it gave 1 to 4 eV, HSE06 missed the measured gap by 0.3 eV on average, and was up to about 1 eV too narrow in ionic ones."}, "notes": ["HSE06's band edges were sought on its k-mesh, at points where the ground state's bands lie at or near their edges, and where its own levels pointed to a narrower gap. So a place that symmetry doesn't fix is usually taken from those bands, and is only rough.", "Coordinates of k are in the reciprocal axes of the conventional cell."], "structure": {"cell": {"a": 4.17, "b": 13.681, "c": 5.68}, "sites": [["Ba", "4c", 0, 0.3629, 0.25], ["Mg", "4c", 0, 0.0961, 0.25], ["H", "4a", 0, 0, 0], ["H", "4c", 0, 0.5836, 0.25], ["H", "8f", 0, 0.1891, 0.0083]], "relaxed_in": "r²SCAN", "starting_structure": "a calculated one from the Materials Project"}, "values": {"band_gap_eV": 3.28, "gap_type": "indirect", "valence_top_at": "zone-boundary point k = (0, 1, 0)", "conduction_bottom_at": "near k = (0.27, 1, 0)", "least_direct_gap_eV": 3.6, "least_direct_gap_at": "near k = (0, 0.79, 0)", "band_gap_with_spin_orbit_eV": 3.28}, "ground_state": {"method": "r²SCAN", "program": "dft", "energy_above_hull_meV_per_atom": 5, "band_gap_eV": 2.82, "magnetic_order": "none"}, "notes_on_the_results": {"notes": ["Spin–orbit coupling doesn't change the gap in r²SCAN on this structure, and so is taken not to change HSE06's."]}, "run_times": {"this_property": ["HSE06 single point with band energies (12 atoms, 72 k-points, bands at 3 k-points): 13 s on 16 vCPUs (AMD EPYC).", "r²SCAN+SOC single point with band energies (12 atoms, 72 k-points, with a search for the band edges over many further k-points): 10 s on 16 vCPUs (AMD EPYC).", "Together these used 6.1 vCPU-minutes.", "Of these, the runs added for a study of the band edges with spin–orbit coupling (methods run: r²SCAN+SOC) used 2.7 vCPU-minutes.", "A calculation may also rest on runs that weren't added for it."]}}